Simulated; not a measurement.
{"formula": "CsEuMgSe3", "space_group": "Cmcm", "property": "relaxed structure and formation energy", "method": {"name": "r²SCAN+rVV10", "program": "dft"}, "notes": ["A learned potential took the relaxation's first steps, and DFT finished it. No distortion of lower symmetry was looked for, except any that an order of spins or orbitals brings, so the crystal may be unstable against one.", "The hull is built from a list of measured and predicted phases of these elements, in the same method. Most of those were relaxed by a learned potential and then loosely by DFT, which in a few left the potential's cell as it was.", "The states at the Fermi level are averaged over about 0.1 eV.", "A label such as Se1 counts that element's sites, in the structure's order.", "Our list of phases has no other structure of this formula, so none was compared.", "r²SCAN can make the volume of a compound of divalent Eu 5% too small."], "caution": "Some of these results are doubtful; see the notes after them.", "values": {"formation_energy_eV_per_atom": -1.666, "energy_above_hull_meV_per_atom": 54, "cohesive_energy_eV_per_atom": 3.85, "band_gap_eV": 0.0, "states_at_fermi_level_per_eV_per_atom": 0.41, "unenhanced_sommerfeld_coefficient_mJ_per_K2_per_mol_of_atoms": 0.96, "density_g_per_cm3": 4.69, "volume_Å3_per_atom": 32.22, "magnetic_order": "antiferromagnetic", "kind_of_order_is_decided_in_this_method": false, "net_moment_μB_per_formula_unit": 0.0, "dimensions_of_bonding": 3, "is_polar": false, "nearest_neighbours_Å": {"Mg–Se": 2.55, "Eu–Se": 2.94, "Cs–Se": 3.62}, "neighbours": {"Cs": "8 Se (2 at 3.62, 4 at 3.78 and 2 at 3.98 Å)", "Eu": "6 Se (4 at 2.94 and 2 at 2.98 Å) [EuSe₆ octahedron, angles 84 to 96°]", "Mg": "4 Se (2 at 2.55 and 2 at 2.60 Å) [MgSe₄ tetrahedron, angles 106 to 120°]", "Se1": "2 Mg at 2.60 Å (114° apart), 2 Eu at 2.98 Å and 2 Cs at 3.62 Å", "Se2": "1 Mg at 2.55 Å, 2 Eu at 2.94 Å and 3 Cs (2 at 3.78 and 1 at 3.98 Å)"}, "shortest_distances_of_other_pairs_Å": {"Eu–Mg": 3.64}, "lowest_mixture_of_other_formulas": [{"formula": "Cs2Mg3Se4", "space_group": "Ibam", "share_of_atoms": 0.5, "formation_energy_eV_per_atom": -1.533, "structure_is_by_analogy": true}, {"formula": "CsEu3Se4", "space_group": "P6_3/mmc", "share_of_atoms": 0.318, "formation_energy_eV_per_atom": -2.132, "structure_is_by_analogy": true}, {"formula": "EuSe2", "space_group": "P2_1", "share_of_atoms": 0.143, "formation_energy_eV_per_atom": -1.651, "structure_is_by_analogy": true}, {"formula": "Cs2Se3", "space_group": "Cmc2_1", "share_of_atoms": 0.04, "formation_energy_eV_per_atom": -1.013, "structure_is_from": "the Materials Project"}], "energy_above_that_mixture_meV_per_atom": 54}, "structure": {"cell": {"a": 4.364, "b": 15.508, "c": 11.428}, "sites": [["Cs", "4c", 0, 0.26, 0.25], ["Eu", "4a", 0, 0, 0], ["Mg", "4c", 0, 0.5373, 0.25], ["Se", "4c", 0, 0.9462, 0.25], ["Se", "8f", 0, 0.3801, 0.5576]], "relaxed_in": "r²SCAN+rVV10", "before_relaxation": {"source": "a calculated one from the Alexandria database", "space_group": "Cmcm", "cell": {"a": 4.424, "b": 16.043, "c": 11.595}, "sites": [["Cs", "4c", 0, 0.2578, 0.25], ["Eu", "4a", 0, 0, 0], ["Mg", "4c", 0, 0.5321, 0.25], ["Se", "4c", 0, 0.9434, 0.25], ["Se", "8f", 0, 0.3841, 0.5612]]}}, "notes_on_the_results": {"notes": ["Through its 6 Se, Eu shares edges with 2 Eu and 4 Mg, and corners with 2 Eu (Eu–Se–Eu 147°). Through its 4 Se, Mg shares edges with 4 Eu, and corners with 2 Mg (Mg–Se–Mg 114°). That count leaves out Cs.", "The formation energy is relative to bcc Cs, distorted bcc Eu (antiferromagnetic in r²SCAN+rVV10), hcp Mg and trigonal Se.", "The magnetic order is undecided, since the lowest states are too close to rank with confidence.", "It has no gap, as the valence and conduction bands overlap, by at least 0.29 eV. r²SCAN puts europium's filled 4f states too high, which often closes a gap. In that functional the crystal's electrons nearly fill whole bands, so the real one may well be a semiconductor.", "r²SCAN+rVV10 can choose the wrong magnetic order in a metal."], "on_the_method": {"known_error": "On compounds with a large volume per atom in our tests, it missed measured formation enthalpies by 0.06 eV per atom and volumes by 1.7% on average. Its competing phases and elements may have used any of our builds. Put on one zero, their energies agreed within 0.13 meV per atom in nine of ten, but about one magnetic run in fifty ended in another state."}}, "run_times": {"relaxation_and_ground_state": ["The learned potential PET-OMat, first guess at the structure, which DFT may not use (12 atoms): 10 s on 4 vCPUs (AMD EPYC).", "r²SCAN+rVV10 single point (12 atoms, 24 k-points, spin-polarised): 25 s on 4 vCPUs (Intel Xeon).", "r²SCAN+rVV10 single point, 13 runs (spin-polarised): from 15 s (12 atoms, 96 k-points, light settings) to 60 s (48 atoms, 36 k-points, light settings) on 16 vCPUs (Intel Xeon), summing to 7.1 min.", "r²SCAN+rVV10 relaxation (12 atoms, 120 k-points, spin-polarised, 5 steps): 32 s on 16 vCPUs (Intel Xeon).", "r²SCAN+rVV10 single point with band energies (24 atoms, 144 k-points, bands at 87 k-points, spin-polarised): 3.5 min on 16 vCPUs (Intel Xeon).", "Together these used 3.0 vCPU-hours."]}}